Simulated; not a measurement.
{"step": "Ta(NH)Br3* → TaNBr3* + H*", "face": "ε-TaN(10-11)", "about": "Part of a network of reactions for the thermal atomic layer deposition of TaN on itself. The slab was cut from the crystal at rev-vdW-DF2's lattice (a = 5.210, c = 2.913 Å), and is 9.2 Å thick, with its lowest 58% of atoms held and N outermost. In rev-vdW-DF2 it had the lowest surface energy of 12 endings with the film's own formula, of 4 low-index faces that aren't polar, each in its smallest cell. In rev-vdW-DF2's tests of this slab with Cl, CO and an adatom, a finer k-mesh than the energies' moved an energy of adsorption by up to 0.02 eV (0.7%), a wider cell (where the site was the same) by 0.006 eV (0.3%), and more held layers by 0.03 eV (1.1%), where the percentages are of those energies' mean size. Vibrations are taken on a rigid slab, so by the reduced mass the stretch of a bond to one of its N, other than H's, can be a quarter or more too low. The film is taken to be this form of the crystal, though it may grow in another, or be amorphous.", "method": "Plane-wave PAW DFT in our DFT code. rev-vdW-DF2 made the structures and vibrations, from starts that learned potentials proposed, and r²SCAN+rVV10, optB88-vdW and RPBE are single points on those structures. optB88-vdW is close kin to rev-vdW-DF2, so their agreement shows little, and RPBE has no dispersion, so it binds large fragments too weakly. A star marks what is adsorbed. Each fragment is alone in its cell on a clean face, where a film that grows is crowded and rough. Energies are electronic, with no zero-point energy unless they say so. The slab is Ta48N48, with its lowest 56 atoms held, in a cell of 1.12 nm² by 27.5 Å, with a dipole correction. Its k-mesh is 2×2 shifted for structures and 3×3 shifted for energies, which are extrapolated from a Gaussian smearing of 0.2 eV. Each energy had a search for lower electronic states. rev-vdW-DF2's also tested for a magnet, and the other methods have spin only where it found one. Wavenumbers are with the slab held still, so by the reduced mass the stretch of a bond to one of its atoms is too low, by up to about half where that atom is much the lighter. Reactants and products are each at their lowest found, and apart, from runs that aren't among those timed here. Atoms count as bonded within 1.22 times the sum of their covalent radii plus 0.1 Å, and hollows of different stacking aren't told apart.", "search": "The learned potential PET-MAD began 18 scans and 40 guesses with the bonds half made, and refined the lowest, which it also tried at 24 other places. Another learned potential climbed from 32 copies of the lowest tops. DFT tried 3 of the lowest paths, and a lower one may exist. Moves between sites and conformers are taken to be faster than the step. One calculator jumped between all these structures, which is the likely cause of any warning on its trajectory's energy.", "known_errors": ["Against 15 barriers of small molecules on Ru, Rh, Ir and NiAl, derived from measurements (three are those of functionals that match molecular beams, one of them RPBE), the mean absolute error was 0.41 eV (46% of the mean size) in rev-vdW-DF2, 0.50 (55%) in r²SCAN+rVV10, 0.35 (39%) in optB88-vdW and 0.16 (18%) in RPBE. On average rev-vdW-DF2 put the 7 from the gas 0.56 eV (77%) too low, the 5 splittings on the surface 0.29 eV (31%) too low and the 3 recombinations 0.28 eV (22%) too high. In rev-vdW-DF2, 29 differences between them of over 0.2 eV (0.87 on average) were 58% off, and 86% had the right sign. So rev-vdW-DF2 missed our pass mark (0.2 eV and 25%, with differences under 50% off and 85% right in sign). RPBE met it. Trends between faces are barely tested. No measured case had a halogen, a precursor or a large ligand, or was on Mo or a silicide.", "In all 26 whole reactions that were checked against tabulated enthalpies (of metal halides, carbonyls and RuO₄), all four methods put the way from the gaseous precursor to the film too far uphill, by a mean 1.6 to 1.9 eV a molecule (47% to 57% of the mean size). Their spread doesn't show this error, and how it's shared among the steps is unknown.", "A random 162 steps were searched again on PET-MAD alone, about three times as hard and from another seed. In rev-vdW-DF2 its top was over 0.1 eV lower (about 14% of a typical barrier) in 24, and that much higher in 11. Only 10 of the lower ones were converged saddles that lead to the products, and those were at most 0.5 eV lower.", "As a test of the program alone, VASP made r²SCAN+rVV10 single points on the same structures for 1099 steps of smaller fragments without spin. Its barriers differed from our DFT code's by a mean 0.004 eV (0.6% of their mean size), and by at most 0.03."], "outcome": "The top is a saddle that was converged on DFT's forces, with a negative curvature along its mode. DFT relaxations from its two sides gave the structures before and after it. Those could stop at 0.05 eV/Å, so either may be a shelf and no true minimum.", "top_above_the_reactants_eV": {"rev-vdW-DF2": 0.6, "r²SCAN+rVV10": 0.61, "optB88-vdW": 0.61, "RPBE": 0.62, "range": "0.02 eV, 3% of their mean size (0.01 eV without RPBE)"}, "reaction_energy_eV": {"rev-vdW-DF2": -1.1, "r²SCAN+rVV10": -1.22, "optB88-vdW": -1.23, "RPBE": -1.35, "range": "0.25 eV, 20% of their mean size (0.13 eV without RPBE)", "signs": "agree"}, "rates": {"about": "By transition-state theory, at kT/h over the highest in free energy of the top and the two sides, with no tunnelling, diffusion or count of equivalent paths. Where two fragments meet, a constant is per site, and is to be multiplied by both coverages. The adsorbate's atoms vibrate harmonically on a rigid slab, with imaginary modes and those under 50 cm⁻¹ raised to that, which understates the entropy of what is loosely bound.", "°C": [200, 300, 400], "forward": {"rev-vdW-DF2_zero_point_change_to_the_top_eV": -0.17, "rev-vdW-DF2_prefactor_over_the_top_at_300_°C_per_s": "9.1e+12", "log10_rate_constant_per_s": {"rev-vdW-DF2": [8.3, 9.1, 9.7], "r²SCAN+rVV10": [8.2, 9.1, 9.7], "optB88-vdW": [8.2, 9.1, 9.7], "RPBE": [8.0, 9.0, 9.6], "range": [0.3, 0.1, 0.1], "range_without_RPBE": [0.1, 0.0, 0.0]}}, "backward": {"rev-vdW-DF2_zero_point_change_to_the_top_eV": -0.09, "rev-vdW-DF2_prefactor_over_the_top_at_300_°C_per_s": "1.0e+13", "log10_rate_constant_per_s": {"rev-vdW-DF2": [-4.2, -1.2, 1.0], "r²SCAN+rVV10": [-5.6, -2.3, 0.1], "optB88-vdW": [-5.6, -2.3, 0.0], "RPBE": [-7.1, -3.5, -1.0], "range": [2.9, 2.3, 2.0], "range_without_RPBE": [1.4, 1.1, 1.0]}}}, "in_rev-vdW-DF2": {"apart": {"Ta(NH)Br3*": "Ta to 2 N and 4 Ta; Br to 2 Ta (×2); N to 2 Ta", "TaNBr3*": "Ta to 1 N and 2 Ta; Br to 1 Ta (×2); N to 2 Ta", "H*": "H to 2 Ta"}, "along_the_path": {"before": {"eV_against_the_top_on_the_structures_mesh": -0.63, "parting_N5–H6_Å": 1.04, "bonded": "Ta to 2 N and 4 Ta; Br to 2 Ta (×2); N to 2 Ta"}, "top": {"eV_against_the_top_on_the_structures_mesh": 0.0, "parting_N5–H6_Å": 1.36, "bonded": "Ta to 2 N and 4 Ta; Br to 2 Ta (×2); N to 2 Ta; H to 1 Ta"}, "after": {"eV_against_the_top_on_the_structures_mesh": -1.09, "parting_N5–H6_Å": 2.37, "bonded": "Ta to 2 N and 4 Ta; Br to 2 Ta (×2); N to 2 Ta; H to 2 Ta"}}, "at_the_top": {"bonds_to_the_slab_Å": {"Ta1–N(s)": [2.03, 2.25], "Ta1–Ta(s)": [2.74, 3.41, 3.43, 3.47], "Br2–Ta(s)": [2.75, 2.96], "Br3–Ta(s)": [2.92, 3.18], "N5–Ta(s)": [2.08, 2.19], "H6–Ta(s)": [2.12]}, "own_bonds_Å": {"Ta1–Br2": 2.87, "Ta1–Br3": 2.66, "Ta1–Br4": 2.49, "Ta1–N5": 1.94}, "bader_charge_e": -1.0, "bader_charges_e": {"Ta1": 2.09, "Br2": -0.61, "Br3": -0.57, "Br4": -0.54, "N5": -1.32, "H6": -0.06}, "work_function_eV": {"clean": 4.28, "with_it": 4.77}, "d_band_centre_of_the_bonded_atoms_when_clean_eV": 0.92, "largest_move_of_a_slab_atom_Å": 0.12, "wavenumbers_cm-1": "1329i 35 44 47 75 90 93 107 128 145 154 190 240 358 475 557 731 1192", "structure_Å": "Ta1 0.00 0.00 1.18; Br2 2.27 -1.72 1.53; Br3 1.78 1.88 1.81; Br4 -0.87 -0.55 3.44; N5 -1.51 1.05 0.58; H6 -2.86 0.91 0.69; Ta(s) -1.15 0.00 -1.31; Ta(s) 0.83 -2.67 -0.87; Ta(s) 0.80 2.64 -0.83; N(s) 0.90 0.56 -0.82; Ta(s) 3.02 0.03 -0.46; N(s) -0.67 -1.60 0.11; Ta(s) -2.39 2.60 -0.50"}}, "run_times": ["a search for a fragment's poses with the learned potential PET-MAD (102 atoms): 807 s on 16 vCPUs (Intel Xeon).", "a search for a step's saddles with the learned potential PET-MAD (102 atoms): 939 s on 16 vCPUs (Intel Xeon).", "rev-vdW-DF2 search for a saddle and its ends in our DFT code, with the learned potential PET-MAD choosing the steps, 2 runs (102 atoms): 959 to 997 s each on 16 vCPUs (AMD EPYC, Intel Xeon).", "rev-vdW-DF2 relaxation of a slab in our DFT code (96 atoms): 72 s on 16 vCPUs (AMD EPYC).", "rev-vdW-DF2 single point on a slab in our DFT code, with a search for lower electronic states, 3 runs (96 to 102 atoms): 88 to 824 s each on 16 vCPUs (AMD EPYC, Intel Xeon).", "r²SCAN+rVV10 single point on a slab in our DFT code, with a search for lower electronic states, 2 runs (96 to 102 atoms): 266 to 280 s each on 16 vCPUs (AMD EPYC).", "optB88-vdW single point on a slab in our DFT code, with a search for lower electronic states, 2 runs (96 to 102 atoms): 78 to 127 s each on 16 vCPUs (AMD EPYC, Intel Xeon).", "RPBE single point on a slab in our DFT code, with a search for lower electronic states, 2 runs (96 to 102 atoms): 103 to 113 s each on 16 vCPUs (Intel Xeon).", "searches for saddles and their ends with a learned potential, and not DFT (102 atoms): 16 s on one shared H100.", "rev-vdW-DF2 force constants of an adsorbate by finite differences in our DFT code (102 atoms): 805 s on 16 vCPUs (AMD EPYC)."]}